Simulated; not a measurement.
{"formula": "AsSeI", "space_group": "P2_1/c", "property": "refractive index and optical absorption", "method": {"name": "r²SCAN+rVV10 by independent particles, moved to HSE06's gap, without excitons, local fields, phonons or spin–orbit coupling", "program": "dft", "known_error": "In our tests on 54 crystals with direct gaps over 1.2 eV, it missed the refractive index measured below the gap by 3% on average, while Abbe numbers were about a quarter too high, and absorption near the edge was often only half the measured."}, "notes": ["Local fields would lower the index and the absorption most for light polarised perpendicular to its chains. If p, d or f levels of I form a band edge, spin–orbit coupling mixes them, which can brighten a weak or forbidden transition, though not one that parity forbids, and can shrink the spread between polarisations.", "The onsets share the error of HSE06's gap. In our tests on 150 semiconductors to which it gave 1 to 4 eV, HSE06 missed the measured gap by 0.3 eV on average, and was up to about 1 eV too narrow in ionic ones.", "Coordinates of k are in the reciprocal axes of the conventional cell.", "The remaining notes are on the crystal's structure and ground state.", "The gap in r²SCAN+rVV10 is typically 20 to 30% too narrow, by our tests."], "values": {"refractive_index_at_long_wavelengths": 3.05, "electronic_permittivity": 9.33, "refractive_index_at_589_nm": 3.68, "refractive_index_at_589_nm_by_polarisation": {"at 5° from a": 3.01, "nearly perpendicular to the ab plane": 3.8, "along b": 4.13}, "birefringence_at_long_wavelengths": 0.546, "birefringence_at_589_nm": 1.119, "abbe_number": null, "onset_of_direct_absorption_at_1_per_μm_eV": 2.15, "onset_above_band_gap_eV": 0.1, "onset_of_direct_absorption_at_10_per_μm_eV": 2.56, "direct_absorption_at_589_nm_per_μm": 0, "efficiency_of_an_ideal_solar_cell_0.5_μm_thick_by_direct_absorption_percent": 18.4}, "structure": {"cell": {"a": 8.898, "b": 4.096, "c": 12.991, "beta": 130.44}, "sites": [["As", "4e", 0.2206, 0.1267, 0.3615], ["Se", "4e", 0.0882, 0.5453, 0.1852], ["I", "4e", 0.3588, -0.003, 0.0809]], "relaxed_in": "r²SCAN+rVV10", "starting_structure": "a measured one from the Crystallography Open Database"}, "ground_state": {"method": "r²SCAN+rVV10", "program": "dft", "energy_above_hull_meV_per_atom": 0, "magnetic_order": "none"}, "notes_on_the_results": {"notes": ["Every transition is moved up by 0.47 eV, which makes the least direct gap 2.11 eV, as in HSE06. The band gap in HSE06 is 2.05 eV, and without phonons nothing is absorbed between the two.", "The transition across r²SCAN+rVV10's least direct gap, at the zone-boundary point k = (0.5, 0, 0), is weak: its Kane energy 2|p|²/m is 0.56 eV, as a mean over polarisations. That is summed over the 2 transitions within about 0.03 eV of the lowest. The first transition at that point whose mean Kane energy is 1 eV or more lies 0.76 eV higher.", "Some polarisation reaches 1 per μm at 2.13 eV, and at 2.38 eV all of them do, a spread of 0.26 eV. The first polarisation lies along b and the last at 13° from c, 90° apart.", "Up to 9 eV, the mean ε₂, smoothed, has peaks of 15 at 3.4 eV and 4.6 at 7.8 eV.", "The mean index rises by 0.7489 from 656 to 486 nm, for an Abbe number of 3.6, which doesn't count, since the crystal absorbs at or near those wavelengths.", "Sunlight (AM1.5G) offers 13.6 mA/cm² above the band gap of 2.05 eV, of which a film 500 nm thick on a mirror, with no reflection at its front, absorbs 11.5 by direct transitions. With only the radiative loss of a perfect absorber with that gap, a film's efficiency would be 18.4%."]}, "run_times": {"this_property": ["HSE06 single point with band energies (12 atoms, 30 k-points, bands at 3 k-points): 30 s on 16 vCPUs (AMD EPYC).", "r²SCAN+rVV10 single point with independent-particle optics, 2 runs (12 atoms, 48 k-points): 40 s (1 k-point for the optics, 23 empty bands) and 14 min (64 empty bands) on 4 vCPUs (AMD EPYC).", "Together these used 68 vCPU-minutes."]}}